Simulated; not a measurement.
{"molecule": "Ta(NtBu)(OH)3", "what": "The cross section and rate for the ionisation of (tert-butylimido)trihydroxotantalum by electrons, with its polarisability, in the gas", "formula": "C4H12NO3Ta", "ligands": {"NtBu": "tert-butylimido", "OH": "hydroxo"}, "about": "Each species is calculated as one molecule in vacuum, in its lowest form found. Molecules are chosen to fill series, and some have never been made.", "series": ["The ions of Ta(NtBu)X3, in the gas", "The ions of Ta(NtBu)(OH)ₙ, in the gas"], "method": {"structure": "The lowest form found of the neutral, a singlet, from starts that the learned potential OrbMol-v2 proposed. It was relaxed in ωB97X-D3(BJ), in PySCF.", "cross_section": "The binary-encounter-Bethe (BEB) model of Kim and Rudd (Phys. Rev. A 50, 3954), a formula with no fitted constant, on the binding and kinetic energies of Hartree–Fock orbitals from PySCF 2.15.1. Those are in def2-TZVP. The level with the largest share (100%) of the orbital that ωB97X-D3(BJ)'s ion lacks is moved to ωB97M-V's vertical ionisation energy, as is any that lies above that, and the others keep Hartree–Fock's energies, which are often too deep. The rates depend strongly on those levels, so they're rougher than the peak. It's the total over all the ions that a collision gives, but leaves out excitation followed by autoionisation. Orbitals of like energies are listed together. Atoms beyond Ne have that basis uncontracted, and SBKJC core potentials, after Huo and Kim (Chem. Phys. Lett. 319, 576). Ionisation from those cores is left out.", "on_G₀W₀'s_levels": "The same sum, on ωB97X-D3(BJ)'s orbitals in that basis, with their binding energies from PySCF's G₀W₀ (density-fitted, by analytic continuation), and with no level moved. Each estimates a band of the photoelectron spectrum, without spin–orbit coupling, though beyond about 20 eV a real band often breaks up into satellites. Levels that DFT puts deeper than 40 eV only keep DFT's energies, and are marked so. A level's make-up is Löwdin's, in the free atoms' orbitals.", "dipole_and_polarisability": "ωB97M-V without its VV10 term, in PySCF, with all electrons in x2c-TZVPPall and diffuse functions. The polarisability is the electronic part alone, from the dipole in small static fields."}, "checks_against_measurements": ["On 1 measured peak cross section of a transition metal's compound, BEB on Hartree–Fock's levels is off by 0.30 Å² (2.0%), but that is too few to judge. BEB on G₀W₀'s levels is off by 9.7%.", "The rates, and the cross sections away from the peak, aren't checked.", "On 23 measured first photoelectron bands of transition metals' compounds (mostly closed shells), G₀W₀ is off by a mean of 0.25 eV (2.6%) and at most 0.7 eV, which passes the limit of 5% that was set beforehand. Their deeper levels aren't checked.", "On 16 measured polarisabilities (of hydrides, halides, three metallocenes and OsO4), ωB97M-V is off by a mean of 0.31 Å³ (3.6%), which passes the limit of 6% that was set beforehand, as do its trends. It had no case like this one, so this counts as unchecked."], "vertical_ionisation_energy_eV": {"ωB97M-V": 8.95, "PBE0-D3(BJ)": 8.8, "r²SCAN-D4": 8.7, "B2GP-PLYP-D3(BJ)": 9.14}, "Hartree–Fock_orbitals_[binding_eV,kinetic_eV,electrons]": [[10.1, 41.6, 4, "moved to the ionisation energy"], [13.1, 33.3, 4], [13.3, 60.5, 2], [13.6, 41.1, 2], [13.6, 59.9, 4], [13.9, 28.4, 2], [14.7, 37.1, 4], [14.8, 54.7, 2], [14.9, 43.7, 4], [16.4, 26.9, 4], [16.8, 32.9, 2], [18.6, 52.4, 6], [19.9, 41.4, 2], [25.3, 34.7, 4], [26.5, 47.4, 2], [31.2, 42.2, 2], [35.4, 74.3, 6], [50.7, 46.1, 6], [89.3, 36.0, 2], [305.5, 435.9, 8], [422.3, 601.9, 2], [559.3, 794.4, 6]], "BEB_cross_section_Å²": {"10 eV": 0.305, "12 eV": 0.902, "15 eV": 2.32, "20 eV": 6.7, "30 eV": 13.6, "50 eV": 19.7, "70 eV": 21.5, "100 eV": 21.4, "200 eV": 17.6, "500 eV": 10.6, "1000 eV": 6.5}, "its_peak": {"eV": 82, "Å²": 21.6}, "BEB_rate_coefficient_for_Maxwellian_electrons_m³_per_s": {"kT = 2 eV": {"value": 5e-16, "with_the_methods'_highest_and_lowest_ionisation_energies": [4.5e-16, 5.7e-16]}, "kT = 3 eV": {"value": 3.8e-15, "with_the_methods'_highest_and_lowest_ionisation_energies": [3.6e-15, 4.1e-15]}, "kT = 5 eV": {"value": 2.5e-14, "with_the_methods'_highest_and_lowest_ionisation_energies": [2.4e-14, 2.6e-14]}, "kT = 10 eV": {"value": 1.4e-13, "with_the_methods'_highest_and_lowest_ionisation_energies": [1.3e-13, 1.4e-13]}}, "on_G₀W₀'s_levels": {"G₀W₀_levels_[binding_eV,kinetic_eV,electrons,make-up]": [[9.2, 43.8, 4, "57% N 2p"], [11.4, 62.5, 2, "99% O 2p"], [11.8, 61.2, 4, "97% O 2p"], [12.2, 34.1, 4, "63% C 2p, 27% H 1s"], [12.3, 46.2, 2, "30% C 2p, 25% N 2p"], [12.9, 52.3, 6, "70% O 2p"], [13.2, 29.1, 2, "57% C 2p, 42% H 1s"], [13.9, 28.0, 4, "57% C 2p, 33% H 1s"], [15.2, 27.6, 4, "65% C 2p, 25% H 1s"], [15.4, 34.8, 2, "45% C 2p"], [16.8, 53.6, 6, "67% O 2p"], [17.7, 42.3, 2, "27% C 2p, 21% H 1s"], [22.3, 35.5, 4, "47% C 2s, 32% H 1s"], [22.6, 48.1, 2, "33% N 2s, 23% C 2s"], [26.5, 42.3, 2, "48% C 2s, 21% N 2s"], [30.4, 74.9, 6, "74% O 2s"], [45.5, 46.0, 6, "95% Ta 5p", "DFT's"], [79.7, 36.4, 2, "96% Ta 5s", "DFT's"], [279.6, 435.5, 8, "99% C 1s", "DFT's"], [391.2, 601.3, 2, "100% N 1s", "DFT's"], [522.8, 793.9, 6, "100% O 1s", "DFT's"]], "BEB_cross_section_Å²": {"10 eV": 0.196, "12 eV": 0.796, "15 eV": 3.29, "20 eV": 8.7, "30 eV": 16.4, "50 eV": 23.0, "70 eV": 24.7, "100 eV": 24.4, "200 eV": 19.8, "500 eV": 11.9, "1000 eV": 7.24}, "its_peak": {"eV": 78, "Å²": 24.8}, "BEB_rate_coefficient_for_Maxwellian_electrons_m³_per_s": {"kT = 2 eV": 5.6e-16, "kT = 3 eV": 4.6e-15, "kT = 5 eV": 3.1e-14, "kT = 10 eV": 1.7e-13}, "agreement": "Its first level, at 9.24 eV, is 3% above ωB97M-V's vertical ionisation energy without its spin–orbit shift. Its peak is 15% above that on Hartree–Fock's levels, and its rate at kT = 3 eV is 22% above theirs."}, "in_ωB97M-V": {"dipole_moment_D": 2.47, "mean_polarisability_Å³": 16.7}, "atoms_in_ωB97X-D3(BJ)_Å": "Ta 0.000 0.000 0.000; C 3.126 2.425 -0.430; C 2.824 1.065 -1.076; C 3.912 0.049 -0.699; C 2.745 1.212 -2.602; N 1.554 0.589 -0.588; H 3.165 2.327 0.666; H 4.092 2.823 -0.780; H 2.338 3.152 -0.684; H 3.688 -0.933 -1.146; H 3.959 -0.072 0.395; H 4.901 0.377 -1.056; H 1.954 1.927 -2.877; H 2.511 0.241 -3.068; H 3.701 1.574 -3.015; O 0.250 -1.684 0.892; H 1.052 -2.189 1.042; O -1.198 -0.230 -1.485; H -1.056 -0.074 -2.421; O -0.742 1.274 1.233; H -0.391 2.114 1.536", "run_times": ["ωB97X-D3(BJ) relaxations of a neutral species, with its vibrations, and its single points in four functionals and with spin–orbit coupling, and its ions at that structure, its Hartree–Fock orbitals and its dipole in small fields, in PySCF (21 atoms): 1,201 s on 16 vCPUs (AMD EPYC).", "ωB97X-D3(BJ) single points of a neutral and its cation, with the neutral's Hartree–Fock orbitals and G0W0 levels, in PySCF (21 atoms): 161 s on 16 vCPUs (AMD EPYC)."]}